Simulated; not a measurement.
{"formula": "Ba2Sr2La2Cu6O13", "space_group": "Fmm2", "property": "orbital make-up of the electronic states", "method": {"name": "r²SCAN+U (U = 3 eV on Cu), with Löwdin's projections of the states", "program": "our DFT code", "known_error": "In our tests on eleven compounds of Cr to Ni, VASP's U, which acts on other orbitals than our DFT code's, gave the d states 1 to 9 points more of the valence edge, in one made the lowest empty state another band's, and moved the d states' centre up by up to 0.4 eV and the anion's p down by up to 0.6 in the five where those were compared, while another choice of orbitals often changes a share by 10 to 60% of itself."}, "notes": ["Our DFT code projects the states on free atoms' orbitals, made orthogonal by Löwdin's method, and our own script averages over energy, so counts and shares are approximate.", "A shell's centre is the mean energy of the middle 80% of its filled states, over all its element's atoms, and its marks are the means around their 10% and 90% points. Its count includes its share of the bonds, so a formally empty shell has one too.", "What a shell has below the lowest energy that is counted, as in the 2s bands of N, O and F, is left out, so its count can be short.", "Energies are from the valence-band top, and states are counted down to −12 eV, or −17 for Ba 5p. A shell may have gaps between its marks, so its centre is a mean and needn't be a level. Weight in a distant band can pull a mark far out, and the centre too.", "The U lowers the filled states of the shell that it acts on and raises the empty ones, so these figures depend on its size.", "The shares of the highest filled and the lowest empty state are means over any states that are degenerate with them. Those within 0.3 eV can differ, since a flatter band nearby can outweigh that state.", "The rest of the states lies in shells that aren't named, such as most elements' outer s, or in no orbital, as between the atoms. Most metals' empty p shells aren't projected on, so their neighbours' counts and shares take in part of that weight.", "The empty d shells of Ba and Sr are projected on for the shares, and not for the counts.", "The d shells of Ba, Sr and La are wide enough to take in part of the neighbours' states, so their weight in the filled states can be too high.", "The f shell of La is empty in the free atom, so its count is mixed in from other states, and its weight in the filled states depends much on the projection.", "These states are calculated without spin–orbit coupling, which would split Ba 5p.", "The remaining notes are on the crystal's structure and ground state.", "In our tests on ten oxides and oxychlorides of divalent Cu, the gap in r²SCAN with a U missed measured ones by 0.4 eV on average, and was from 1.0 too narrow to 0.4 too wide.", "r²SCAN+U can choose the wrong magnetic order, or give one to a crystal that really has none."], "caution": "The crystal's structure or ground state is in some doubt; see the notes after the results.", "values": {"filled_shells": {"Ba 5p": {"electrons_per_atom": 5.9, "centre_eV": -11.17, "lower_mark_eV": -11.4, "upper_mark_eV": -10.2}, "La 5d": {"electrons_per_atom": 1.2, "centre_eV": -3.0, "lower_mark_eV": -5.3, "upper_mark_eV": -1.4}, "La 4f": {"electrons_per_atom": 0.3, "centre_eV": -1.77, "lower_mark_eV": -4.4, "upper_mark_eV": -0.7}, "Cu 3d": {"electrons_per_atom": 9.2, "centre_eV": -3.65, "lower_mark_eV": -5.2, "upper_mark_eV": -1.3}, "O 2p": {"electrons_per_atom": 5.1, "centre_eV": -2.29, "lower_mark_eV": -5.0, "upper_mark_eV": -0.6}}, "shares_within_0.3_eV_of_the_valence_band_top_percent": {"O 2p": 69, "Cu 3d": 25, "Sr 4d": 1, "Ba 5d": 1, "the rest": 3}, "shares_within_0.3_eV_of_the_conduction_band_bottom_percent": {"Cu 3d": 49, "O 2p": 35, "Ba 5d": 3, "Sr 4d": 2, "the rest": 10}, "shares_of_the_highest_filled_state_percent": {"O 2p": 73, "Cu 3d": 22, "La 4f": 1, "La 5d": 1, "Sr 4d": 1, "the rest": 3}, "shares_of_the_lowest_empty_state_percent": {"Cu 3d": 69, "O 2p": 15, "La 4f": 1, "La 5d": 1, "the rest": 15}}, "structure": {"cell": {"a": 7.717, "b": 7.907, "c": 23.447}, "sites": [["Ba", "8d", 0.2446, 0, 0], ["Sr", "8d", 0.2474, 0, 0.1903], ["La", "8d", 0.2503, 0, 0.8415], ["Cu", "8c", 0, 0.2355, 0.0961], ["Cu", "8c", 0, 0.249, 0.4186], ["Cu", "8c", 0, 0.2483, 0.7637], ["O", "4a", 0, 0, 0.1084], ["O", "4a", 0, 0, 0.2699], ["O", "4a", 0, 0, 0.4091], ["O", "4a", 0, 0, 0.7769], ["O", "4a", 0, 0, 0.9108], ["O", "8b", 0.25, 0.25, 0.2735], ["O", "8b", 0.25, 0.25, 0.4085], ["O", "8c", 0, 0.2064, 0.6705], ["O", "8c", 0, 0.2359, 0.5188]], "relaxed_in": "r²SCAN+U (U = 3 eV on Cu)", "starting_structure": "a calculated one from the Materials Project"}, "ground_state": {"method": "r²SCAN+U", "program": "our DFT code", "energy_above_hull_meV_per_atom": 27, "magnetic_order": "antiferromagnetic", "kind_of_order_is_decided_in_this_method": false}, "notes_on_the_results": {"notes": ["The highest energy at which Ba 5p holds most of the states is −10.75 eV, and the next band begins 4.15 eV above that.", "The remaining notes are on the crystal's structure and ground state.", "The magnetic order is undecided, since the states that were compared may fill their orbitals differently.", "The electrons with a U may settle in several states, and this is the lowest that a search found in this cell."]}, "run_times": {"this_property": ["Our DFT code, r²SCAN+U single point with density of states, 2 runs (25 atoms, 5×5×5 k-mesh, 11×11×11 k-mesh for the density of states, spin-polarised): 11 min each on 16 vCPUs (AMD EPYC).", "Of these, the runs added for the analysis of the shells (methods run: r²SCAN+U) used 2.9 vCPU-hours.", "Of these, the runs added for the analysis of the band edges (methods run: r²SCAN+U) used 3.1 vCPU-hours.", "A calculation may also rest on runs that weren't added for it."]}}